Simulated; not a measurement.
{"film": "amorphous GeS₂", "guest": "Y", "charge": "+1", "method": "Plane-wave PAW DFT in our DFT code, at Γ, in fixed periodic cells with one added atom of the guest. Many starts were proposed by a learned potential, and r²SCAN found every structure here, with a cutoff of 330 eV, coarse grids and a held total spin. Energies are single points at those structures, with a free spin and the program's search for lower electronic states, in r²SCAN, r²SCAN+rVV10 and PBEsol at 570 eV, and in HSE06 and DD-PBE0 at 510 eV. (The cutoffs are smooth, and the program's warnings quote their upper ends, 10% higher.) Another method may prefer another site, spin or path than r²SCAN's. DD-PBE0 is PBE0 with 1/ε∞ of exact exchange, here 0.23. A full shell with a wide gap was tested for a magnetic state only in r²SCAN. There is no spin–orbit coupling, and no thermal or zero-point term. A cell's highest filled and lowest empty Kohn–Sham levels are given where they lie at the guest, shifted for its images, which can put them outside the gap.", "cells": "The film is modelled by 6 periodic cells, with no surface, which were chosen from 10 for a low energy and a wide gap. First a learned NEP potential quenched them from the melt at a median rate of about 0.5 K/ps under 0.3 GPa, and the learned PET-MAD-S 1.6 annealed those. r²SCAN, in an earlier build of our DFT code, then aged each by keeping whichever of over 100 local disturbances lowered it, and r²SCAN+rVV10 relaxed it to zero stress. This record uses 2 of them. ", "check_against_measurements": "This film and charge haven't been checked. In the method's main check, which it missed, singly charged ions' barriers in SiO₂ and As₂Se₃ were about a quarter too low. Six looser comparisons were from 56% too low to 31% too high, and four disputed or doubtful measurements were missed by factors of 2 to 9.", "known_errors": "Cells' barriers scatter by a median 21% of their mean. A missed chain leaves a barrier too high, and a missed site too low. Searched twice as hard from another seed, 11 barriers under 2.8 eV moved by a mean of 7% (37% at worst). Higher ones are usually too high: 11 moved by a mean of 12% (39% at worst), mostly downwards. The RPA, at r²SCAN's structures, differed from 113 full shells' barriers by a mean of 4%, and VASP's r²SCAN from 14 barriers by 1%. In cells four times as large, 9 barriers at charge +1 moved by a mean of 1.4%, and 3 other saddles weren't found again. Real films have rarer and deeper traps, and other defects, than a few small cells do.", "film_alone": {"atoms_in_a_cell": {"Ge": 34, "S": 68}, "density_g_per_cm3": 2.77, "r²SCAN_permittivity_at_Γ_as_a_median_of_three_cells": {"static": 6.29, "optical": 4.33}, "flaws_summed_over_these_cells": {"Ge with 2 bonds": 3, "Ge with 3 bonds": 2}}, "definitions": "A cell's barrier is the highest top on the lowest chain of hops found that takes the guest from its lowest site to a site at least 10 Å away, and counts from the lowest site. The search, in r²SCAN, pulled the guest from the low sites in many directions, ran elastic bands between some of them, converged the saddles that mattered, and relaxed to both sides of each. The other methods were run only at the first site and r²SCAN's one or two highest tops, so they can miss their own highest. It's that atom's own barrier, with no field and no other defect. The charge is the whole cell's, and the barrier has no correction for its images. The film's strain energy is that of its atoms as they stand, with the guest taken away, over the untouched film. Its lasting change compares the last site with the first, each emptied and relaxed. Two of the film's atoms count as bonded up to 0.33 Å over their covalent radii's sum, unless both are Si, Ge, B or P and they share two or more N, O or C neighbours. A bond is listed as broken or made only if their distance also changes by over 0.5 Å, and a metal's contacts with metals, Si or Ge aren't listed.", "this_charge's_mean_energy_over_the_stablest_at_mid-gap_eV": {"r²SCAN": 0.0, "HSE06": 0.0}, "mean_barrier_eV": {"r²SCAN": 2.07, "r²SCAN+rVV10": 2.03, "PBEsol": 1.96, "HSE06": 2.15, "DD-PBE0": 2.15}, "methods_spread_percent_of_r²SCAN's": 9, "methods_agree_on_the_cells'_order": true, "rates": {"about": "log₁₀ of the rate a second of such a move, from each method's mean barrier, with an assumed prefactor of 10¹³ a second, no field, and the film and the charge unchanged. An error of 0.2 eV is 1.5 powers of ten at 400 °C.", "100 °C": {"r²SCAN": -15.0, "r²SCAN+rVV10": -14.4, "PBEsol": -13.5, "HSE06": -16.0, "DD-PBE0": -16.0, "r²SCAN's_slowest_and_fastest_cells": [-22.2, -7.6]}, "400 °C": {"r²SCAN": -2.5, "r²SCAN+rVV10": -2.2, "PBEsol": -1.7, "HSE06": -3.1, "DD-PBE0": -3.1, "r²SCAN's_slowest_and_fastest_cells": [-6.5, 1.6]}}, "by_cell": {"cell 1": {"search": "14 paths that a learned potential proposed, 249 pulls (55 of them drawing together atoms of the film that had lost a bond) and 6 bands met 226 sites and 48 converged saddles, in 14,921 force calls, of which the last 3,680 gained little or nothing.", "barrier_eV": {"r²SCAN": 2.6, "r²SCAN+rVV10": 2.55, "PBEsol": 2.39, "HSE06": 2.76, "DD-PBE0": 2.75, "r²SCAN in VASP 6.6.1": 2.61}, "r²SCAN": {"lowest_site": {"film's_bonds_changed": {"broken": {"Ge–S": 1}}, "neighbours_Å": "S 2.62, S 2.74, S 2.78, S 2.80, S 2.88, S 3.07, S 3.47", "guest's_Bader_charge_e": 2.02, "cell's_moment_μB": 0, "film's_strain_energy_eV": 2.61, "atoms_within_3.6_Å_of_the_guest_xyz": "S 0.86 -2.37 0.69; S 1.14 -0.57 -2.42; S 1.17 2.49 -0.37; S -2.27 -1.46 -0.72; S -2.35 1.34 0.98; S 0.77 0.80 2.86; Ge -3.08 -0.78 1.24; S 3.42 -0.57 0.13; Ge 2.32 -2.32 -1.16; Ge -1.44 1.01 3.04"}, "highest_top": {"distance_from_the_lowest_site_Å": 7.1, "film's_bonds_changed_since_then": "none", "neighbours_Å": "S 2.74, S 2.74, S 2.76, S 2.86, S 2.93, S 3.11, Ge 3.21", "guest's_Bader_charge_e": 2.07, "cell's_moment_μB": 0, "film's_strain_energy_eV": 3.83, "atoms_within_3.6_Å_of_the_guest_xyz": "S -2.64 0.45 -0.58; S 1.95 1.29 1.43; S 2.30 -0.99 -1.17; S -1.14 -2.37 1.13; S 0.18 2.70 -1.13; S -1.12 -1.99 -2.12; Ge -2.62 -1.81 -0.45; Ge 3.55 0.46 0.02"}, "hops": [{"top_eV": 1.91, "neighbours_at_the_top_Å": "S 2.55, S 2.60, S 2.65, S 2.86, S 2.91", "next_site_eV": 1.29, "neighbours_there_Å": "S 2.53, S 2.63, S 2.66, S 2.77, S 3.38", "guest_moves_Å": 4.4, "film's_largest_move_Å": 2.8, "lesser_sites_passed": 3}, {"top_eV": 1.6, "neighbours_at_the_top_Å": "S 2.61, S 2.66, S 2.66, S 2.82, Ge 3.19, S 3.32, S 3.43", "next_site_eV": 1.29, "neighbours_there_Å": "S 2.59, S 2.60, S 2.64, S 2.83, S 3.12", "guest_moves_Å": 1.6, "film's_largest_move_Å": 1.7, "lesser_sites_passed": 1}, {"top_eV": 1.58, "neighbours_at_the_top_Å": "S 2.53, S 2.62, S 2.92, S 2.95, S 3.00, Ge 3.19, S 3.19, S 3.45", "next_site_eV": 0.72, "neighbours_there_Å": "S 2.53, S 2.75, S 2.78, S 2.81, S 2.84, S 2.88", "guest_moves_Å": 2.6, "film's_largest_move_Å": 1.3, "lesser_sites_passed": 1}, {"top_eV": 1.5, "neighbours_at_the_top_Å": "S 2.50, S 2.71, S 2.77, S 2.81, S 3.01", "next_site_eV": 0.91, "neighbours_there_Å": "S 2.61, S 2.75, S 2.77, S 2.88, S 3.14, S 3.16, S 3.23", "guest_moves_Å": 3.3, "film's_largest_move_Å": 0.6, "lesser_sites_passed": 1}, {"top_eV": 2.55, "neighbours_at_the_top_Å": "S 2.67, S 2.75, S 2.82, S 2.84, S 2.90, S 3.20", "next_site_eV": 2.07, "neighbours_there_Å": "S 2.73, S 2.79, S 2.80, S 2.86, S 2.88, S 2.90, S 3.13, Ge 3.22", "guest_moves_Å": 3.5, "film's_largest_move_Å": 1.0, "lesser_sites_passed": 2}, {"top_eV": 2.6, "neighbours_at_the_top_Å": "S 2.74, S 2.74, S 2.76, S 2.86, S 2.93, S 3.11, Ge 3.21", "next_site_eV": 1.96, "neighbours_there_Å": "S 2.58, S 2.77, S 2.77, S 2.88, Ge 3.10, S 3.17, S 3.18, S 3.35", "guest_moves_Å": 5.7, "film's_largest_move_Å": 1.1, "lesser_sites_passed": 4}], "film's_bonds_changed_at_the_end": {"broken": {"Ge–S": 1}}, "lasting_change_in_the_film_eV": 0.17}}, "cell 2": {"search": "421 pulls and 14 bands met 177 sites and 35 converged saddles, in 17,216 force calls, of which the last 3,893 gained little or nothing.", "barrier_eV": {"r²SCAN": 1.53, "r²SCAN+rVV10": 1.52, "PBEsol": 1.53, "HSE06": 1.54, "DD-PBE0": 1.55}, "r²SCAN": {"lowest_site": {"film's_bonds_changed": {"broken": {"S–S": 1}, "made": {"Ge–S": 1}}, "neighbours_Å": "S 2.57, S 2.73, S 2.78, S 2.81, S 2.88, S 2.93", "guest's_Bader_charge_e": 2.04, "cell's_moment_μB": 0, "film's_strain_energy_eV": 2.11, "atoms_within_3.6_Å_of_the_guest_xyz": "S 0.06 0.69 -2.48; S 2.72 0.06 0.14; S 0.06 -2.63 -0.90; S 1.01 -0.68 2.54; S -1.36 2.43 0.71; S -2.27 -0.98 1.58; Ge -2.55 1.17 2.18"}, "highest_top": {"distance_from_the_lowest_site_Å": 3.4, "film's_bonds_changed_since_then": "none", "neighbours_Å": "S 2.56, S 2.67, S 2.68, S 2.68", "guest's_Bader_charge_e": 2.04, "cell's_moment_μB": 0, "film's_strain_energy_eV": 2.29, "atoms_within_3.6_Å_of_the_guest_xyz": "S 1.15 2.28 0.04; S 1.78 -0.90 1.78; S 1.87 -0.71 -1.77; S -2.12 -1.23 -1.09; Ge 2.51 -2.06 -0.07; Ge 2.65 1.51 -1.35"}, "hops": [{"top_eV": 1.53, "neighbours_at_the_top_Å": "S 2.56, S 2.67, S 2.68, S 2.68", "next_site_eV": 0.14, "neighbours_there_Å": "S 2.65, S 2.67, S 2.75, S 2.82, S 2.89, S 3.40", "guest_moves_Å": 5.1, "film's_largest_move_Å": 0.8, "lesser_sites_passed": 2}, {"top_eV": 0.29, "neighbours_at_the_top_Å": "S 2.63, S 2.65, S 2.87, S 2.98, S 3.00, S 3.23", "next_site_eV": 0.04, "neighbours_there_Å": "S 2.66, S 2.68, S 2.74, S 2.81, S 2.96, S 3.17", "guest_moves_Å": 2.6, "film's_largest_move_Å": 1.0}, {"top_eV": 1.01, "neighbours_at_the_top_Å": "S 2.67, S 2.68, S 2.71, S 2.91, S 2.99, S 3.42", "next_site_eV": 0.23, "neighbours_there_Å": "S 2.74, S 2.75, S 2.76, S 2.77, S 2.85, S 2.92", "guest_moves_Å": 2.6, "film's_largest_move_Å": 1.1}, {"top_eV": 0.84, "neighbours_at_the_top_Å": "S 2.68, S 2.71, S 2.72, S 2.84, S 2.91, S 2.98", "next_site_eV": 0.55, "neighbours_there_Å": "S 2.69, S 2.71, S 2.72, S 2.84, S 2.91, S 2.97", "guest_moves_Å": 0.1, "film's_largest_move_Å": 2.0, "lesser_sites_passed": 1}, {"top_eV": 1.14, "neighbours_at_the_top_Å": "S 2.57, S 2.60, S 2.63, S 2.68, S 3.44", "next_site_eV": 0.54, "neighbours_there_Å": "S 2.61, S 2.65, S 2.71, S 2.75, S 3.15, S 3.15", "guest_moves_Å": 3.5, "film's_largest_move_Å": 0.9, "lesser_sites_passed": 1}], "film's_bonds_changed_at_the_end": {"broken": {"Ge–S": 1}, "made": {"S–S": 1}}, "lasting_change_in_the_film_eV": -0.5}}}, "doubts": ["Some of these results are doubtful; see the notes after them."], "notes_on_the_results": {"doubts": ["At the lowest site in cell 1, the guest binds to or undoes a flaw of the cell's own (Ge with 2 bonds), which may hold some of the charge, and may be rarer in a real film.", "At the lowest site in cell 2, the guest binds to or undoes a flaw of the cell's own (Ge with 3 bonds), which may hold some of the charge, and may be rarer in a real film."]}, "run_times": ["further relaxations at one charge, in r²SCAN at the searches' cutoff, in our DFT code, 2 runs (103 atoms): 110 to 113 s each on one H100.", "a stretch of the search for hops, in r²SCAN at the searches' cutoff, in our DFT code, 4 runs (103 atoms): 399 to 1,682 s each on one H100.", "searches for saddles and their ends with a learned potential, and not DFT, 2 runs (103 atoms): 551 to 644 s each on one shared H100.", "saddles from proposed paths, in r²SCAN at the searches' cutoff, in our DFT code (103 atoms): 411 s on one H100.", "single points in r²SCAN, with the search for lower states, in our DFT code, 8 runs (102 to 103 atoms): 224 to 4,270 s each on 8 vCPUs (AMD EPYC 9755).", "single points in r²SCAN, then r²SCAN+rVV10, then PBEsol, with the search for lower states, in our DFT code, 5 runs (103 atoms): 400 to 632 s each on 8 vCPUs (AMD EPYC 9755).", "single points in HSE06, then DD-PBE0, with the search for lower states, in our DFT code, 5 runs (103 atoms): 36 to 48 s each on one H100.", "relaxations of the film with the guest taken out, in r²SCAN at the searches' cutoff, in our DFT code, 2 runs (102 atoms): 678 to 900 s each on 4 vCPUs (AMD EPYC 9755).", "bands that could complete a lower chain, in r²SCAN at the searches' cutoff, in our DFT code (103 atoms): 35 s on one H100."]}